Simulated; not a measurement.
{"formula": "Cs2Pb2TeSe2", "space_group": "C2/m", "property": "refractive index and optical absorption", "method": {"name": "r²SCAN+rVV10 by independent particles, moved to HSE06's gap, without excitons, local fields, phonons or spin–orbit coupling", "program": "dft", "known_error": "In our tests on 54 crystals with direct gaps over 1.2 eV, it missed the refractive index measured below the gap by 3% on average, while Abbe numbers were about a quarter too high, and absorption near the edge was often only half the measured."}, "notes": ["If p, d or f levels of Pb and Te form a band edge, spin–orbit coupling mixes them, which can brighten a weak or forbidden transition, though not one that parity forbids, and can shrink the spread between polarisations.", "The onsets share the error of HSE06's gap. In our tests on 56 compounds of Tl, Pb or Bi, HSE06 without spin–orbit coupling missed the measured gap by 0.5 eV on average, and was usually too wide.", "The remaining notes are on the crystal's structure and ground state.", "The ground state's two gaps alone don't show whether spin–orbit coupling has inverted the bands.", "Without spin–orbit coupling, the gap in r²SCAN+rVV10 of a compound of Pb, Bi or Po can be far wider than the real one, as it is in PbTe and Bi₂Te₃.", "With spin–orbit coupling a gap in r²SCAN+rVV10 is usually too narrow, unless the bands are inverted, so it needn't be nearer the real one than the gap without."], "caution": "Some of these results are doubtful; see the notes after them.", "values": {"refractive_index_at_long_wavelengths": 2.77, "electronic_permittivity": 7.67, "refractive_index_at_589_nm": 3.78, "refractive_index_at_589_nm_by_polarisation": {"at 11° from c": 3.02, "along b": 3.39, "at 18° from a": 4.74}, "birefringence_at_long_wavelengths": 0.421, "birefringence_at_589_nm": 1.713, "abbe_number": null, "onset_of_direct_absorption_at_1_per_μm_eV": 1.58, "onset_above_band_gap_eV": 0.8, "onset_of_direct_absorption_at_10_per_μm_eV": 2.09, "direct_absorption_at_589_nm_per_μm": 12, "efficiency_of_an_ideal_solar_cell_0.5_μm_thick_by_direct_absorption_percent": 13.8}, "structure": {"cell": {"a": 13.896, "b": 4.272, "c": 10.37, "beta": 118.81}, "sites": [["Cs", "4i", 0.4388, 0, 0.6593], ["Pb", "4i", 0.2416, 0, 0.128], ["Te", "2a", 0, 0, 0], ["Se", "4i", 0.1829, 0, 0.6683]], "relaxed_in": "r²SCAN+rVV10", "starting_structure": "a calculated one from the Alexandria database"}, "ground_state": {"method": "r²SCAN+rVV10", "program": "dft", "energy_above_hull_meV_per_atom": 47, "magnetic_order": "none"}, "notes_on_the_results": {"notes": ["Every transition is moved up by 0.32 eV, which makes the least direct gap 0.78 eV, as in HSE06. That is also its band gap.", "The transition across r²SCAN+rVV10's least direct gap, at Γ, is weak: its Kane energy 2|p|²/m is 0.01 eV, as a mean over polarisations. The first transition at that point whose mean Kane energy is 1 eV or more lies 1.27 eV higher.", "Direct absorption that is under 1 per μm, but can still matter in a thick piece, begins at the least direct gap of 0.78 eV.", "Some polarisation reaches 1 per μm at 1.43 eV, and at 2.04 eV all of them do, a spread of 0.61 eV. The first polarisation lies along c and the last along b, 90° apart.", "Up to 8 eV, the mean ε₂, smoothed by 0.1 eV, has peaks of 11 at 2.9 eV, 9.9 at 4.6 eV and 5.7 at 5.7 eV.", "Light of 589 nm lies above the direct gap, so the index there is the real part of a complex one, which we haven't tested and which can change fast with the wavelength. The mean index rises by 0.5081 from 656 to 486 nm, for an Abbe number of 5.4, which doesn't count, since the crystal absorbs at or near those wavelengths.", "Sunlight (AM1.5G) offers 55.6 mA/cm² above the band gap of 0.78 eV, of which a film 500 nm thick on a mirror, with no reflection at its front, absorbs 31.0. With only the radiative loss of a perfect absorber with that gap, a film's efficiency would be 13.8%.", "Spin–orbit coupling, which is left out, narrows the least direct gap by 0.21 eV, and may move the onsets by as much.", "Spin–orbit coupling may invert these bands, which would make this spectrum's edge false."]}, "run_times": {"this_property": ["HSE06 single point with band energies (7 atoms, 81 k-points, bands at 5 k-points): 30 s on 16 vCPUs (Intel Xeon).", "r²SCAN+rVV10 single point with independent-particle optics (7 atoms, 120 k-points, 60-point k-mesh for the optics, 93 bands, k·p interpolation between the k-points): 1.9 min on 4 vCPUs (Intel Xeon).", "r²SCAN+rVV10 single point with independent-particle optics (7 atoms, 120 k-points, 1 k-point for the optics, 11 empty bands): 26 s on 4 vCPUs (Intel Xeon).", "Together these used 18 vCPU-minutes."]}}